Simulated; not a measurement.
{"formula": "SrMnCl4", "space_group": "I4_1/amd", "property": "magnetic ground state among collinear orders", "method": {"name": "r²SCAN+U+rVV10 (U = 1.7 eV on Mn)", "program": "dft", "known_error": "On oxides and halides with a U in our tests, it told rightly whether a magnet has a net moment or is an antiferromagnet in 158 of 184, missed measured ordered moments by 0.3 μB on average, and gave an order to 10 of 11 that really have none. Its competing phases and elements may have used any of our builds. Put on one zero, their energies agreed within 0.13 meV per atom in nine of ten, but about one magnetic run in fifty ended in another state."}, "notes": ["The moments are spins alone, and a site's is that within a sphere whose radius is about 0.4 of its atom's shortest bond.", "In our tests on five chlorides and bromides, the gap in r²SCAN with a U was up to 1.5 eV too narrow."], "caution": "Some of these results are doubtful; see the notes after them.", "values": {"magnetic_order": "antiferromagnetic", "kind_of_order_is_decided_in_this_method": true, "net_moment_μB_per_formula_unit": 0.0, "site_moments_μB": {"Mn": [4.33, -4.33], "Cl": [0.03, -0.03]}, "list_of_orders": [{"order": "the ground state's order (spins opposed in all of the Mn–Mn pairs at 5.06 Å)", "energy_meV_per_magnetic_atom": -1.1}, {"order": "spins opposed in 1/4 of the Mn–Mn pairs at 5.06 Å", "energy_meV_per_magnetic_atom": -0.8}, {"order": "spins opposed in half of the Mn–Mn pairs at 5.06 Å", "energy_meV_per_magnetic_atom": -0.7}, {"order": "spins opposed in 3/4 of the Mn–Mn pairs at 5.06 Å", "energy_meV_per_magnetic_atom": -0.5}, {"order": "parallel spins", "energy_meV_per_magnetic_atom": 0}]}, "structure": {"origin_choice": 2, "cell": {"a": 9.218, "c": 8.382}, "sites": [["Sr", "4a", 0, 0.75, 0.125], ["Mn", "4b", 0, 0.25, 0.375], ["Cl", "16h", 0, 0.0622, 0.1845]], "relaxed_in": "r²SCAN+U+rVV10 (U = 1.7 eV on Mn)", "starting_structure": "a calculated one from the Alexandria database"}, "ground_state": {"method": "r²SCAN+U+rVV10", "program": "dft", "energy_above_hull_meV_per_atom": 77}, "notes_on_the_results": {"notes": ["By their coarse meshes of k-points, the list's energies can be several meV off.", "Another structure of this formula, one from Alexandria in space group I4_1/a, lies 54 meV per atom below the crystal.", "Spins are opposed in all of the Mn–Mn pairs at 5.06 Å. The spins form alternating (110) layers, 3.3 Å apart.", "This is the lowest state found from five collinear starts. The list's distances and energies, per Mn, are from rougher runs with fewer k-points, on the structure relaxed from parallel spins. With the full k-points, and relaxed only where that promised a gain, this state lies 1.1 meV per Mn below parallel spins. Relaxing this order promised next to no gain, so its structure is the one to which the parallel start relaxed."]}}